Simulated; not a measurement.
{"formula": "BaLuAgSe3", "space_group": "Cmcm", "property": "orbital make-up of the electronic states", "method": {"name": "r²SCAN+rVV10, with Löwdin's projections of the states", "program": "our DFT code", "known_error": "In our tests on 61 crystals, our DFT code and VASP agreed within 0.05 eV on a centre and 1 point on a share nine times in ten, but another choice of orbitals often changes a share by 10 to 60% of itself, and typically moves a centre by 0.1 eV, or by 0.3 for an early metal's d and 0.7 for a metal's p."}, "notes": ["Our DFT code projects the states on free atoms' orbitals, made orthogonal by Löwdin's method, and our own script averages over energy, so counts and shares are approximate.", "A shell's centre is the mean energy of the middle 80% of its filled states, over all its element's atoms, and its marks are the means around their 10% and 90% points. Its count includes its share of the bonds, so a formally empty shell has one too.", "Energies are from the valence-band top, and states are counted down to −12 eV, or −17 for Ba 5p, Lu 5d and Se 4p. A shell may have gaps between its marks, so its centre is a mean and needn't be a level. Weight in a distant band can pull a mark far out, and the centre too.", "The shares of the highest filled and the lowest empty state are means over any states that are degenerate with them. Those within 0.3 eV can differ, since a flatter band nearby can outweigh that state.", "The rest of the states lies in shells that aren't named, such as most elements' outer s, or in no orbital, as between the atoms. Most metals' empty p shells aren't projected on, so their neighbours' counts and shares take in part of that weight.", "The empty d shell of Ba is projected on for the shares, and not for the counts.", "The d shells of Ba and Lu are wide enough to take in part of the neighbours' states, so their weight in the filled states can be too high.", "r²SCAN puts Lu's filled 4f levels too high, so their centre is too shallow.", "These states are calculated without spin–orbit coupling, which would split Ba 5p, Lu 4f and Se 4p.", "The remaining notes are on the crystal's structure and ground state.", "r²SCAN+rVV10 puts Cu's and Ag's filled d levels too high, so such a compound's gap is typically 0.6 to 1.1 eV too narrow, and can close."], "values": {"filled_shells": {"Ag 4d": {"electrons_per_atom": 9.8, "centre_eV": -4.09, "lower_mark_eV": -4.9, "upper_mark_eV": -1.7}, "Ba 5p": {"electrons_per_atom": 6.0, "centre_eV": -12.98, "lower_mark_eV": -13.7, "upper_mark_eV": -12.1}, "Lu 5d": {"electrons_per_atom": 1.9, "centre_eV": null, "lower_mark_eV": null, "upper_mark_eV": -1.3}, "Lu 4f": {"electrons_per_atom": 14.0, "centre_eV": -4.89, "lower_mark_eV": -4.9, "upper_mark_eV": -4.8}, "Se 4p": {"electrons_per_atom": 5.0, "centre_eV": -2.42, "lower_mark_eV": -4.6, "upper_mark_eV": -0.8}}, "shares_within_0.3_eV_of_the_valence_band_top_percent": {"Se 4p": 80, "Ag 4d": 14, "Ba 5d": 2, "Lu 5d": 2, "the rest": 2}, "shares_within_0.3_eV_of_the_conduction_band_bottom_percent": {"Lu 5d": 44, "Ba 5d": 38, "Se 4p": 6, "Ag 4d": 3, "the rest": 9}, "shares_of_the_highest_filled_state_percent": {"Se 4p": 83, "Ag 4d": 14, "Ba 5d": 1, "the rest": 1}, "shares_of_the_lowest_empty_state_percent": {"Lu 5d": 45, "Ba 5d": 38, "Se 4p": 4, "Ag 4d": 4, "the rest": 10}}, "structure": {"cell": {"a": 4.207, "b": 14.047, "c": 10.558}, "sites": [["Ag", "4c", 0, 0.4665, 0.25], ["Ba", "4c", 0, 0.7508, 0.25], ["Lu", "4a", 0, 0, 0], ["Se", "4c", 0, 0.0773, 0.25], ["Se", "8f", 0, 0.3647, 0.0452]], "relaxed_in": "r²SCAN+rVV10", "starting_structure": "a calculated one, made by putting other elements into a structure from the Materials Project or the Crystallography Open Database and relaxing it with the learned potential PET-OMat"}, "ground_state": {"method": "r²SCAN+rVV10", "program": "our DFT code", "energy_above_hull_meV_per_atom": 0, "magnetic_order": "none"}, "notes_on_the_results": {"notes": ["Part of Lu 5d lies far down, among the s bands, which pull its lower mark down to −12.5 eV, and can pull its centre too, which comes out at −3.73 eV, so neither is given as a value.", "The highest energy at which Ba 5p holds most of the states is −12.73 eV, with no empty range between that and the next filled states."]}, "run_times": {"this_property": ["Our DFT code, r²SCAN+rVV10 single point with density of states, 2 runs (12 atoms, 108 k-points, 1,176-point k-mesh for the density of states): 86 s to 1.9 min each on 16 vCPUs (Intel Xeon).", "Of these, the runs added for the analysis of the shells (methods run: r²SCAN+rVV10) used 31 vCPU-minutes.", "Of these, the runs added for the analysis of the band edges (methods run: r²SCAN+rVV10) used 23 vCPU-minutes.", "A calculation may also rest on runs that weren't added for it."]}}